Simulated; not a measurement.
{"formula": "Ni2RhGe", "space_group": "P4/mmm", "property": "optical response and colour of a metal", "method": {"name": "r²SCAN", "program": "dft", "known_error": "In our tests on 21 metals, its reflectance near 633 nm missed the measured one by 4 percentage points in the median, but by 19 to 28 in copper, TiN and AuAl₂, and in an earlier test by 38 in VN."}, "notes": ["The spectrum is that of independent particles, without local fields or spin–orbit coupling. The free electrons' damping isn't calculated, but taken as 0.1 eV. The transitions between bands are smeared by 0.1 eV, and their lifetimes, which would smooth peaks and dips, are left out.", "A reflectance is a flat surface's at normal incidence, and the colour is that of its mirror reflection in daylight. They and ε are means over polarisations. The film is free-standing and has that mean ε, and the sunlight is AM1.5G. The sphere is far smaller than the wavelength, and a value for a range is a mean over photon energy.", "These are the figures of the magnetic order that is given, and can change much with that order. The plasma energy and colour can be far off if the moments are false.", "The lowest plasmon is taken as the first energy at which ε₁ rises through zero with an ε₂ under 2, or under 5 if that zero is sharp. The strongest peak of energy loss can lie far higher. Over 8 eV ε₁ often grazes zero, so the plasmon can be many eV wide, and another zero could have counted. Its energy hasn't been tested against measurement.", "The remaining notes are on the crystal's structure and ground state.", "r²SCAN can give a metal moments that are too large, or that the real one lacks, and can choose the wrong order."], "structure": {"cell": {"a": 3.6, "c": 3.739}, "sites": [["Ni", "2e", 0, 0.5, 0.5], ["Rh", "1a", 0, 0, 0], ["Ge", "1c", 0.5, 0.5, 0]], "relaxed_in": "r²SCAN", "starting_structure": "a calculated one from the Alexandria database"}, "values": {"unscreened_plasma_energy_of_free_electrons_eV": 3.18, "least_unscreened_plasma_energy_over_polarisations_eV": 2.75, "polarisation_of_plasmon_and_onset": "across c", "lowest_plasmon_eV": 17.92, "interband_onset_eV": null, "reflectance_percent": {"450 nm": 65, "550 nm": 63, "633 nm": 63, "650 nm": 63}, "permittivity_at_633_nm": {"ε1": -3.7, "ε2": 32}, "interband_ε2": {"0.5 eV": 66, "0.75 eV": 48, "1 eV": 57, "1.25 eV": 49, "1.5 eV": 41, "2 eV": 31, "3 eV": 13, "5 eV": 7.6}, "plasmonic_quality_−ε1/ε2_at_633_nm": 0.12, "colour_CIELAB": {"L*": 84, "a*": 0, "b*": -1, "C*": 1}, "sunlight_absorbed_by_an_opaque_piece_percent": 36, "daylight_through_a_10_nm_film_percent": 14, "width_of_hyperbolic_range_eV": 0.0, "absorption_of_a_small_sphere_in_water_um2_per_um3": {"400 to 700 nm": 12, "700 to 1350 nm": 3.1}, "mean_interband_ε2_from_800_to_2500_nm": 50}, "ground_state": {"method": "r²SCAN", "program": "dft", "energy_above_hull_meV_per_atom": 65, "magnetic_order": "ferromagnetic"}, "notes_on_the_results": {"notes": ["The free electrons' plasma energy is 3.18 eV (3.4 across c and 2.7 along c). The plasmon is given for light polarised across c, where the crystal conducts best. That polarisation's ε₁ first rises through zero at 0.66 eV, but with an ε₂ of 58 that is too damped to count as a plasmon. The lowest zero that is sharp, or has little loss, is the plasmon at 17.92 eV.", "For light polarised across c, the ε₂ of the transitions between bands is already over 1 at 0.3 eV, the lowest energy that is looked at, so no onset is given. A clear window, in which it stays under 1 just above the plasmon, is looked for only where the plasmon lies under 5 eV.", "At 633 nm, by axis, ε is −6.7 + 32i across c and 2.4 + 32i along c. Depending on the polarisation, it reflects 65% across c and 60% along c, a contrast of 5 points.", "The absorption of a small sphere of it in water has no strong, clear peak between 0.5 and 5 eV, but rises to 54 μm² per μm³ by 5 eV. The sphere's plasmon needs ε₁ near −3.5 and a small ε₂.", "From 4.37 eV to 5.57 eV, ε₁ is negative for one polarisation and positive for another, and that is the widest of several such stretches. But to count as hyperbolic it has to be larger in size than ε₂ in both, and no such range is 0.05 eV wide. Within that stretch it comes nearest at 5.28 eV, where ε is −0.91 + 7.8i across c and 1.5 + 7.8i along c."]}, "run_times": {"this_property": ["r²SCAN single point with independent-particle optics (4 atoms, 4,056 k-points, 2,028-point k-mesh for the optics, 68 bands, k·p interpolation between the k-points, spin-polarised): 3.0 min on 4 vCPUs (Intel Xeon)."]}}